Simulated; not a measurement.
{"material": "amorphous SiO₂/largely crystalline HfO₂ with an oxide layer of 50% Ga and 50% V", "family": "dipole layers between amorphous silica and largely crystalline hafnia", "design": {"dopant": "V", "codopant": "Ga", "share": 50}, "added_cations_1e14_per_cm2": {"Ga": 3.63, "V": 3.63}, "method": "Learned potentials made this structure. NEP89 quenched the two films, and PET-MAD relaxed them, and then, with every mass set to 25 u, melted the middle of the stack at 5000 K, held it at 3200 K for 4.5 ps, cooled it to 1400 K in 9 ps and then to 100 K, and relaxed it. r²SCAN at 500 eV (PAW, Γ point, dipole correction) then relaxed it for up to 12 steps, towards 0.12 eV/Å. Atoms tagged 0 stayed where the potentials put them, and those tagged 2 moved as one body. The undoped stacks' and crystalline oxides' values were calculated beforehand in the DFT code, with the same PAW files. A threshold shift is the vacuum step of a blank, which is the same stack with a layer of HfO₂, less this stack's.", "check_against_measurements": "This method missed its check: for six elements, differences between mean shifts were 0.32 V off, where 0.25 was allowed and predicting no change gives 0.44. That supports a large change's direction, and not its size. The other quantities are unchecked. No measured shift was compared for Ga. No measured shift was compared for V.", "limits": "There is no silicon channel, gate metal or fixed charge, and the layer was put at the interface by hand. The potentials have no explicit long-range electrostatics. PET-MAD's energies favour large dipoles more than r²SCAN's do, so it probably exaggerates differences between layers. The slab's free faces can set its gap. The melt's height is fixed by an assumed volume for each oxide, which the added thickness mostly repeats.", "note": "This is one small glass. Its step scatters from glass to glass by 0.6 to 1.2 V, depending on the layer, so only the mean of many is a prediction. A state's shares are as the DFT code divides it among the atoms, and another division would give other shares.", "zero_of_the_shifts": "The blank only adds HfO₂ to HfO₂, which should shift nothing, yet its vacuum step lies 0.26 ± 0.05 V from that of the stack with no layer, for an unknown cause. So the zero of these shifts is unsure by about that much, and those from the blank were mostly more negative than the measured ones. This layer's mean shift is negative from the blank and positive from the stack with no layer, so the calculation doesn't show which way it moves a threshold.", "threshold_shift_of_all_cells_V": {"mean": -0.063, "standard_error": 0.073, "cells": 124, "mean_from_the_stack_with_no_layer": 0.216}, "r2SCAN": {"vacuum_step_hafnia_less_silica_eV": -1.772, "slab_gap_eV": 1.647, "highest_filled_state_shares": {"O": 0.94, "Si": 0.0, "Hf": 0.06, "Ga": 0.01, "V": 0.0}, "lowest_empty_state_shares": {"O": 0.26, "Si": 0.0, "Hf": 0.02, "Ga": 0.01, "V": 0.71}, "threshold_shift_V": -0.156, "largest_force_left_eV_per_angstrom": 0.774, "dopants": {"Ga": {"effective_coordination_number": 3.92, "oxygen_bond_angstrom": 1.824, "share_of_its_oxygens_on_Si": 0.33, "share_of_its_oxygens_on_Hf": 0.4}, "V": {"effective_coordination_number": 3.98, "oxygen_bond_angstrom": 1.734, "share_of_its_oxygens_on_Si": 0.06, "share_of_its_oxygens_on_Hf": 0.61}}, "Si_O_Si_bridges": 44, "oxygens_on_one_Si": 8, "O_O_bonds": 0}, "structure_from_the_learned_potentials": {"cell_angstrom": [10.5, 10.5, 29.0], "elements": "O O O O Si O O Si Si Si O O Si O O O O Si Si O O O O O Si Si O Si O O O O O Si Si Si O Si Si Si Si O O O O O O Si O O O O O O O O O O Si Si Si O O Si O O Si O O O Si O O O O O Hf O O Hf O O O O Hf O O O O O O O Hf O Hf O Hf O O Hf O O Hf Hf Hf Hf O Hf Hf O O Hf O O Hf O O O O O O Hf Hf O Hf O O O O O Hf Hf Hf O O Hf O Hf O O Hf O O O Ga V O O Ga O O Ga O V O O O Ga O V O O O O V O O O", "tags": "101101000001100010010001011001010111111110001101100101011110111010010001211112222122122111112211122211121112211212122121211121121212222212211222111111111111111111111111", "positions_angstrom": [[3.003, 8.458, 9.18], [8.428, 9.501, 7.312], [1.14, 2.484, 9.583], [8.66, 7.604, 11.931], [6.46, 1.243, 5.836], [2.792, 8.324, 11.976], [7.334, 5.438, 5.552], [0.918, 10.482, 6.35], [5.293, 10.36, 8.08], [8.407, 6.592, 6.011], [3.147, 2.494, 5.919], [10.052, 5.138, 12.672], [8.427, 7.1, 10.414], [2.041, 4.934, 5.889], [6.105, 4.55, 7.802], [6.341, 0.931, 7.428], [5.32, 0.022, 9.67], [0.314, 2.493, 8.162], [7.405, 8.448, 8.008], [4.282, 0.413, 14.028], [0.814, 1.424, 7.072], [8.409, 8.034, 5.18], [5.873, 8.886, 7.619], [4.894, 4.908, 10.246], [0.693, 5.272, 6.756], [4.555, 1.784, 13.227], [4.985, 1.556, 11.702], [3.574, 0.929, 5.964], [9.287, 2.164, 8.555], [5.127, 2.592, 9.299], [3.861, 0.274, 7.439], [1.616, 1.275, 12.082], [2.281, 0.068, 5.452], [1.584, 9.238, 9.01], [3.179, 7.574, 10.54], [9.522, 3.652, 12.798], [6.851, 9.552, 18.222], [0.718, 6.658, 9.496], [8.877, 1.93, 10.173], [6.766, 3.483, 14.626], [1.72, 2.082, 13.504], [7.872, 6.982, 7.503], [10.147, 10.115, 5.401], [5.003, 0.852, 5.166], [7.185, 6.06, 10.269], [0.509, 8.264, 9.713], [0.218, 3.897, 7.421], [5.716, 1.476, 10.288], [5.573, 7.23, 15.352], [9.927, 5.966, 5.986], [1.153, 6.205, 7.984], [9.718, 6.191, 9.886], [7.592, 0.254, 5.175], [9.93, 0.768, 10.644], [3.555, 4.084, 7.929], [7.33, 1.55, 10.342], [4.759, 7.346, 10.612], [9.162, 3.099, 11.301], [1.006, 1.184, 10.604], [6.264, 4.364, 6.17], [5.74, 6.103, 10.965], [1.844, 0.077, 9.818], [2.068, 6.352, 10.411], [4.898, 4.13, 8.843], [8.156, 3.643, 13.754], [6.743, 2.852, 5.721], [3.355, 4.049, 6.304], [0.197, 2.247, 16.653], [0.94, 9.397, 7.554], [4.732, 4.597, 5.615], [8.635, 9.6, 5.703], [7.865, 8.396, 9.568], [4.484, 9.544, 22.019], [2.366, 2.724, 18.238], [9.562, 9.991, 17.651], [3.126, 7.707, 20.143], [0.459, 6.111, 19.847], [7.253, 0.797, 23.779], [1.956, 9.542, 21.813], [0.713, 2.544, 23.401], [7.253, 7.8, 23.79], [1.801, 5.862, 18.415], [7.253, 4.293, 23.785], [4.81, 4.298, 23.827], [4.058, 5.6, 15.73], [4.81, 7.792, 23.83], [4.489, 2.546, 22.014], [8.475, 7.739, 20.177], [5.695, 6.897, 19.106], [8.502, 4.406, 20.307], [8.423, 6.587, 14.745], [0.266, 2.85, 13.548], [5.958, 2.545, 23.408], [9.732, 9.543, 22.022], [1.182, 4.069, 17.321], [2.546, 8.841, 15.014], [3.802, 6.116, 19.09], [4.811, 0.796, 23.83], [7.204, 6.053, 21.83], [5.957, 9.544, 23.411], [5.879, 1.541, 19.159], [9.448, 6.016, 18.495], [7.557, 2.619, 19.726], [0.708, 6.045, 23.404], [1.333, 2.175, 19.892], [2.246, 9.536, 19.554], [8.466, 0.746, 20.251], [3.37, 7.794, 22.299], [5.953, 6.045, 23.411], [10.46, 7.341, 16.456], [8.853, 2.555, 18.341], [8.617, 7.796, 22.312], [4.392, 4.592, 17.474], [7.203, 9.546, 21.826], [7.479, 5.986, 19.532], [4.487, 6.046, 22.011], [10.066, 4.298, 23.832], [5.771, 4.797, 14.736], [2.006, 7.798, 23.777], [0.566, 4.037, 19.609], [9.733, 6.048, 22.018], [5.791, 7.91, 17.226], [4.472, 3.022, 18.654], [3.153, 6.419, 13.984], [3.373, 4.296, 22.296], [0.547, 0.345, 19.722], [3.231, 2.774, 13.323], [1.96, 2.547, 21.813], [2.998, 0.939, 20.171], [2.007, 4.291, 23.77], [3.423, 0.229, 15.779], [3.375, 0.795, 22.296], [8.621, 4.296, 22.311], [10.066, 0.796, 23.83], [9.736, 2.548, 22.018], [0.712, 9.542, 23.403], [0.543, 8.219, 19.63], [8.624, 0.796, 22.308], [2.006, 0.792, 23.767], [9.758, 4.678, 16.362], [9.351, 9.576, 19.572], [1.957, 6.051, 21.817], [10.064, 7.793, 23.834], [7.209, 2.55, 21.824], [1.079, 8.788, 16.245], [9.933, 0.591, 16.344], [0.672, 7.538, 13.656], [2.092, 9.73, 17.451], [8.827, 2.955, 16.608], [5.865, 2.37, 13.957], [0.02, 9.944, 15.246], [9.558, 6.746, 13.224], [4.379, 1.426, 17.183], [9.151, 6.3, 16.659], [2.279, 4.676, 15.882], [1.93, 1.266, 14.887], [6.257, 4.137, 19.22], [6.651, 6.402, 14.155], [3.603, 4.304, 20.087], [2.327, 7.802, 13.582], [4.369, 9.656, 18.988], [5.075, 9.667, 16.512], [7.14, 3.332, 16.174], [7.522, 6.696, 17.279], [5.455, 0.066, 18.155], [8.53, 1.129, 15.706], [3.912, 7.051, 17.208], [5.98, 6.129, 12.534]]}, "structure_after_r2SCAN": {"cell_angstrom": [10.5, 10.5, 29.0], "elements": "O O O O Si O O Si Si Si O O Si O O O O Si Si O O O O O Si Si O Si O O O O O Si Si Si O Si Si Si Si O O O O O O Si O O O O O O O O O O Si Si Si O O Si O O Si O O O Si O O O O O Hf O O Hf O O O O Hf O O O O O O O Hf O Hf O Hf O O Hf O O Hf Hf Hf Hf O Hf Hf O O Hf O O Hf O O O O O O Hf Hf O Hf O O O O O Hf Hf Hf O O Hf O Hf O O Hf O O O Ga V O O Ga O O Ga O V O O O Ga O V O O O O V O O O", "tags": "101101000001100010010001011001010111111110001101100101011110111010010001211112222122122111112211122211121112211212122121211121121212222212211222111111111111111111111111", "positions_angstrom": [[3.058, 8.412, 9.125], [8.428, 9.501, 7.312], [1.15, 2.493, 9.572], [8.563, 7.648, 11.921], [6.46, 1.243, 5.836], [2.584, 8.554, 11.824], [7.334, 5.438, 5.552], [0.918, 10.482, 6.35], [5.293, 10.36, 8.08], [8.407, 6.592, 6.011], [3.147, 2.494, 5.919], [9.786, 5.167, 12.547], [8.383, 7.133, 10.399], [2.041, 4.934, 5.889], [6.105, 4.55, 7.802], [6.341, 0.931, 7.428], [5.269, 0.026, 9.67], [0.314, 2.493, 8.162], [7.405, 8.448, 8.008], [4.134, 0.441, 13.895], [0.814, 1.424, 7.072], [8.409, 8.034, 5.18], [5.873, 8.886, 7.619], [4.808, 4.982, 10.186], [0.693, 5.272, 6.756], [4.544, 1.812, 13.183], [5.158, 1.607, 11.732], [3.574, 0.929, 5.964], [9.287, 2.164, 8.555], [5.175, 2.618, 9.336], [3.861, 0.274, 7.439], [1.649, 1.266, 12.03], [2.281, 0.068, 5.452], [1.644, 9.228, 8.977], [3.151, 7.605, 10.544], [9.42, 3.646, 12.734], [6.52, 9.602, 18.14], [0.713, 6.674, 9.492], [8.878, 1.868, 10.144], [6.805, 3.354, 14.745], [1.73, 2.217, 13.351], [7.872, 6.982, 7.503], [10.147, 10.115, 5.401], [5.003, 0.852, 5.166], [7.119, 6.123, 10.213], [0.559, 8.284, 9.707], [0.218, 3.897, 7.421], [5.758, 1.455, 10.27], [5.503, 7.285, 15.04], [9.927, 5.966, 5.986], [1.153, 6.205, 7.984], [9.694, 6.254, 9.88], [7.592, 0.254, 5.175], [9.975, 0.75, 10.615], [3.555, 4.084, 7.929], [7.363, 1.397, 10.253], [4.707, 7.373, 10.931], [9.035, 3.046, 11.275], [1.047, 1.169, 10.553], [6.264, 4.364, 6.17], [5.71, 6.064, 10.99], [1.904, 0.079, 9.764], [2.06, 6.368, 10.425], [4.898, 4.13, 8.843], [8.136, 3.56, 13.81], [6.743, 2.852, 5.721], [3.355, 4.049, 6.304], [-0.234, 2.272, 16.142], [0.94, 9.397, 7.554], [4.732, 4.597, 5.615], [8.635, 9.6, 5.703], [7.858, 8.442, 9.564], [3.989, 9.762, 21.703], [1.707, 2.884, 18.034], [9.104, 10.246, 17.202], [2.476, 7.63, 19.658], [0.468, 6.407, 19.577], [6.758, 1.015, 23.463], [1.46, 9.76, 21.497], [0.218, 2.762, 23.085], [6.758, 8.018, 23.474], [1.464, 5.822, 17.918], [6.758, 4.51, 23.469], [4.314, 4.516, 23.511], [3.997, 5.545, 15.365], [4.314, 8.01, 23.514], [3.993, 2.764, 21.698], [7.992, 8.023, 19.881], [5.325, 6.958, 18.773], [7.847, 4.588, 19.971], [8.393, 6.637, 14.703], [0.289, 2.976, 13.348], [5.463, 2.762, 23.092], [9.236, 9.761, 21.706], [1.298, 4.206, 16.606], [2.392, 8.954, 14.848], [3.484, 6.104, 18.666], [4.316, 1.014, 23.514], [6.709, 6.27, 21.514], [5.461, 9.762, 23.095], [5.401, 1.489, 19.165], [9.197, 6.262, 18.384], [7.102, 2.778, 19.419], [0.213, 6.262, 23.088], [0.516, 2.584, 19.617], [1.711, 9.828, 19.254], [7.956, 0.931, 19.93], [2.875, 8.012, 21.983], [5.457, 6.263, 23.095], [10.279, 7.556, 16.384], [8.991, 2.766, 18.548], [8.122, 8.014, 21.996], [3.588, 4.418, 17.149], [6.708, 9.764, 21.51], [7.164, 6.332, 19.298], [3.992, 6.264, 21.695], [9.57, 4.516, 23.516], [5.918, 4.754, 14.949], [1.511, 8.015, 23.461], [0.153, 4.494, 19.885], [9.238, 6.266, 21.702], [5.539, 7.984, 16.891], [3.868, 2.911, 18.621], [3.343, 6.651, 13.669], [2.878, 4.513, 21.98], [0.037, 0.559, 19.424], [3.257, 2.859, 13.152], [1.464, 2.765, 21.497], [2.525, 1.228, 19.828], [1.511, 4.509, 23.454], [3.207, 0.296, 15.624], [2.88, 1.012, 21.98], [8.126, 4.514, 21.995], [9.571, 1.014, 23.514], [9.24, 2.766, 21.702], [0.216, 9.76, 23.087], [0.041, 8.501, 19.288], [8.128, 1.013, 21.992], [1.511, 1.01, 23.451], [9.742, 4.863, 16.324], [8.866, 9.823, 19.135], [1.462, 6.269, 21.501], [9.569, 8.01, 23.518], [6.713, 2.768, 21.508], [0.828, 8.985, 15.926], [9.486, 0.646, 15.733], [0.678, 7.402, 13.6], [1.753, 9.912, 17.191], [8.904, 3.25, 16.82], [5.725, 2.388, 14.109], [-0.184, 9.969, 14.781], [9.502, 6.79, 13.178], [4.004, 1.451, 17.117], [9.028, 6.49, 16.634], [2.176, 4.787, 15.02], [1.852, 1.538, 14.818], [5.609, 3.995, 18.8], [6.686, 6.298, 14.092], [3.117, 4.487, 19.829], [2.281, 7.912, 13.415], [3.925, 9.691, 18.862], [4.824, 9.748, 16.381], [7.19, 3.037, 16.295], [7.313, 6.855, 17.092], [5.084, 0.082, 18.114], [8.137, 0.928, 14.948], [3.74, 6.967, 16.777], [6.071, 5.74, 12.526]]}, "run_times": ["melt and quench of 2 cells with the learned potential PET-MAD, 64 runs (168 atoms): 2,579 to 6,578 s each on 4 vCPUs (AMD EPYC, Intel Xeon).", "r²SCAN relaxation, 128 runs (168 atoms): 126 to 1,663 s each on 16 vCPUs (AMD EPYC, Intel Xeon).", "HSE06 single point, 4 runs (168 atoms): 616 to 1,709 s each on 16 vCPUs (AMD EPYC, Intel Xeon)."]}